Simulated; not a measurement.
{"formula": "C12H21NO3S", "space_group": "P2_1", "property": "orbital make-up of the electronic states", "method": {"name": "r²SCAN+rVV10, with Löwdin's projections of the states", "program": "our DFT code", "known_error": "In our tests on 61 crystals, our DFT code and VASP agreed within 0.05 eV on a centre and 1 point on a share nine times in ten, but another choice of orbitals often changes a share by 10 to 60% of itself, and typically moves a centre by 0.1 eV, or by 0.3 for an early metal's d and 0.7 for a metal's p."}, "notes": ["Our DFT code projects the states on free atoms' orbitals, made orthogonal by Löwdin's method, and our own script averages over energy, so counts and shares are approximate.", "A shell's centre is the mean energy of the middle 80% of its filled states, over all its element's atoms, and its marks are the means around their 10% and 90% points. Its count includes its share of the bonds, so a formally empty shell has one too.", "What a shell has below the lowest energy that is counted, as in the 2s bands of N, O and F, is left out, so its count can be short.", "Energies are from the valence-band top, and states are counted down to −12 eV. A shell may have gaps between its marks, so its centre is a mean and needn't be a level. Weight in a distant band can pull a mark far out, and the centre too.", "The shares of the highest filled and the lowest empty state are means over any states that are degenerate with them. Those within 0.3 eV can differ, since a flatter band nearby can outweigh that state.", "The rest of the states lies in shells that aren't named, such as most elements' outer s, or in no orbital, as between the atoms.", "The remaining notes are on the crystal's structure and ground state.", "In a crystal of molecules, the gap in r²SCAN+rVV10 was typically 35 to 45% narrower than by G₀W₀ in our tests."], "structure": {"cell": {"a": 6.237, "b": 8.103, "c": 12.941, "beta": 93.44}, "sites": [["C", "2a", 0.015, -0.0032, 0.2519], ["C", "2a", 0.056, 0.9347, 0.1409], ["C", "2a", 0.0419, 0.3767, 0.4792], ["C", "2a", 0.0767, 0.0622, 0.0533], ["C", "2a", 0.1525, 0.3325, 0.8553], ["C", "2a", 0.1151, 0.5352, 0.3172], ["C", "2a", 0.2195, 0.4406, 0.7643], ["C", "2a", 0.2042, 0.4156, 0.3994], ["C", "2a", 0.2734, 0.8594, 0.1162], ["C", "2a", 0.3053, 1, 0.0352], ["C", "2a", 0.3395, 0.934, 0.9296], ["C", "2a", 0.4126, 0.4813, 0.452], ["H", "2a", -0.0318, 0.252, 0.2357], ["H", "2a", -0.044, 0.4991, 0.2856], ["H", "2a", 0.035, 0.5372, 0.0131], ["H", "2a", 0.0084, 0.4891, 0.5221], ["H", "2a", 0.0662, 0.192, 0.0745], ["H", "2a", 0.1082, 0.8302, 0.5575], ["H", "2a", 0.1061, 0.92, 0.3087], ["H", "2a", 0.1061, 0.2851, 0.5349], ["H", "2a", 0.1189, 0.2051, 0.8323], ["H", "2a", 0.1018, 0.6569, 0.3527], ["H", "2a", 0.2578, 0.3334, 0.9256], ["H", "2a", 0.2216, 0.5471, 0.2536], ["H", "2a", 0.2606, 0.7365, 0.0817], ["H", "2a", 0.2916, 0.3813, 0.6988], ["H", "2a", 0.3207, 0.5444, 0.79], ["H", "2a", 0.3948, 0.8564, 0.1804], ["H", "2a", 0.4343, 0.0849, 0.0597], ["H", "2a", 0.3769, 0.5933, 0.4946], ["H", "2a", 0.4454, 0.3688, 0.1608], ["H", "2a", 0.485, 0.3932, 0.5078], ["H", "2a", 0.47, 1.0106, 0.6046], ["O", "2a", 0.1935, 0.8846, 0.8703], ["O", "2a", 0.4451, 0.2644, 0.2643], ["O", "2a", 0.4556, 0.4268, 0.0923], ["N", "2a", 0.0466, 0.1675, 0.283], ["S", "2a", 0.2802, 0.2178, 0.3396]], "relaxed_in": "r²SCAN+rVV10", "starting_structure": "a measured one from the Crystallography Open Database"}, "values": {"filled_shells": {"C 2p": {"electrons_per_atom": 2.9, "centre_eV": -4.3, "lower_mark_eV": -8.2, "upper_mark_eV": -1.4}, "H 1s": {"electrons_per_atom": 0.7, "centre_eV": -4.99, "lower_mark_eV": -9.8, "upper_mark_eV": -2.0}, "O 2p": {"electrons_per_atom": 4.7, "centre_eV": -3.41, "lower_mark_eV": -7.6, "upper_mark_eV": -0.5}, "N 2p": {"electrons_per_atom": 3.8, "centre_eV": -4.42, "lower_mark_eV": -9.6, "upper_mark_eV": -0.2}, "S 3p": {"electrons_per_atom": 2.7, "centre_eV": -4.52, "lower_mark_eV": -8.5, "upper_mark_eV": -0.3}}, "shares_within_0.3_eV_of_the_valence_band_top_percent": {"O 2p": 30, "C 2p": 28, "N 2p": 21, "S 3p": 11, "H 1s": 5, "the rest": 6}, "shares_within_0.3_eV_of_the_conduction_band_bottom_percent": {"C 2p": 47, "O 2p": 25, "H 1s": 9, "S 3p": 3, "the rest": 16}, "shares_of_the_highest_filled_state_percent": {"O 2p": 37, "C 2p": 26, "S 3p": 15, "N 2p": 14, "H 1s": 4, "the rest": 5}, "shares_of_the_lowest_empty_state_percent": {"C 2p": 36, "H 1s": 19, "O 2p": 18, "S 3p": 2, "the rest": 25}}, "ground_state": {"method": "r²SCAN+rVV10", "program": "our DFT code", "energy_above_hull_meV_per_atom": 168, "magnetic_order": "none"}, "notes_on_the_results": {"notes": ["The remaining notes are on the crystal's structure and ground state.", "Its volume ends 7% smaller than in the measured structure from which it began. The calculation leaves out thermal and zero-point expansion."]}, "run_times": {"this_property": ["Our DFT code, r²SCAN+rVV10 single point with density of states (76 atoms, 36 k-points, 315-point k-mesh for the density of states): 6.5 min on 16 vCPUs (Intel Xeon)."]}}